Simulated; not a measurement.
{"formula": "SrMgZnSn2", "space_group": "P4/nmm", "property": "Bader charges", "method": {"name": "r²SCAN, with Bader's analysis of the density", "program": "our DFT code", "known_error": "In our tests on over 100 crystals, our DFT code's and VASP's mean charges of an element differed by 0.01 e in the median, and by about 0.3 e at most, in perchlorates, where our DFT code's match a calculation with all the electrons."}, "notes": ["Sites are numbered by element in the order of the structure's list, and are given only where an element's atoms differ by 0.05 e or more.", "A Bader charge is not an oxidation state: in a salt it's usually smaller, and in an alloy it also counts how the atoms share the space.", "Our own script averages the atoms' charges, and gives any maximum of the density on a bond between two like atoms of a non-metal or metalloid to those atoms.", "Electrons between the atoms, as in an electride, count as an atom's unless the density has a maximum there.", "The values leave out spin–orbit coupling."], "values": {"mean_charges_e": {"Sr": 1.41, "Mg": 1.47, "Zn": -0.16, "Sn": -1.36}, "charges_of_unlike_sites_e": {"Sn1": -0.45, "Sn2": -2.27}, "mean_basin_volumes_Å3": {"Sr": 21.3, "Mg": 8.0, "Zn": 19.9, "Sn": 40.4}}, "structure": {"origin_choice": 2, "cell": {"a": 4.703, "c": 11.764}, "sites": [["Sr", "2c", 0.25, 0.25, 0.2615], ["Mg", "2a", 0.75, 0.25, 0], ["Zn", "2c", 0.25, 0.25, 0.6316], ["Sn", "2b", 0.75, 0.25, 0.5], ["Sn", "2c", 0.25, 0.25, 0.8542]], "relaxed_in": "r²SCAN", "starting_structure": "a calculated one from the Open Quantum Materials Database"}, "ground_state": {"method": "r²SCAN", "program": "our DFT code", "energy_above_hull_meV_per_atom": 0, "magnetic_order": "none"}, "run_times": {"this_property": ["Our DFT code, r²SCAN single point with Bader charges (10 atoms, 384 k-points): 31 s on 4 vCPUs (AMD EPYC)."]}}